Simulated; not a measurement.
{"formula": "C26H24Cl2N8NiO10S2", "space_group": "P-1", "property": "relaxed structure and formation energy", "method": {"name": "r²SCAN+rVV10", "program": "dft", "known_error": "On molecular and organic crystals with hydrogen in our tests, none with a Hubbard U, it put 14 formation energies 0.1 eV per atom below their measured enthalpies, and made volumes 5% too small, on average. Its competing phases and elements may have used any of our builds. Put on one zero, their energies agreed within 0.13 meV per atom in nine of ten, but about one magnetic run in fifty ended in another state."}, "notes": ["The hull is built from a list of measured and predicted phases of these elements, in the same method. Most of those were relaxed by a learned potential and then loosely by DFT, which in a few left the potential's cell as it was.", "In our tests the cohesive energies of 22 transition metals missed by 0.4 eV per atom on average, and a compound carries its elements' errors in proportion.", "The formation energy leaves out zero-point energy, which matters with so much hydrogen.", "The cohesive energy is relative to free atoms, and not to free molecules.", "An organic compound can lie far above the hull and still keep, since its bonds change only over high barriers.", "The groups are judged by their atoms' distances, and leave out bonds to metals.", "A label such as C1 counts that element's sites, in the structure's order.", "Our list of phases has no other structure of this formula, so none was compared.", "Without a U, the gap in r²SCAN+rVV10 of a compound with moments on an open d shell can be several times too narrow.", "r²SCAN+rVV10 can choose the wrong magnetic order, or give one to a crystal that really has none."], "caution": "Some of these results are doubtful; see the notes after them.", "values": {"formation_energy_eV_per_atom": -0.085, "energy_above_hull_meV_per_atom": 486, "cohesive_energy_eV_per_atom": 4.7, "band_gap_eV": 2.12, "gap_is_direct": true, "least_direct_gap_eV": 2.12, "density_g_per_cm3": 1.79, "volume_Å3_per_atom": 10.2, "magnetic_order": "ferromagnetic", "kind_of_order_is_decided_in_this_method": false, "net_moment_μB_per_formula_unit": 2.0, "covalent_groups_of_non_metals_per_formula_unit": {"C12H8N4S": 2, "CH4O": 2, "ClO4": 2}, "dimensions_of_bonding": 0, "is_polar": false, "nearest_neighbours_Å": {"O–H": 0.98, "C–H": 1.08, "C–N": 1.31, "O–Cl": 1.44, "C–S": 1.71, "Ni–O": 2.06}, "neighbours": {"Ni": "2 O at 2.06 Å and 4 N (2 at 2.06 and 2 at 2.09 Å) [NiO₂N₄ octahedron, angles 80 to 100°]", "C1, C4, C6, C11, C12 and C13": "1 H at 1.08 Å and 2 C at 1.39 Å (C–C–C 118 to 119°)", "C2 and C9": "1 N at 1.34 to 1.35 Å and 2 C at 1.39 to 1.46 Å", "C3 and C7": "1 N at 1.31 to 1.32 Å, 1 C at 1.45 to 1.46 Å (N–C–C 120 to 126°) and 1 S at 1.71 to 1.73 Å", "C5 and C8": "1 H at 1.08 to 1.09 Å, 1 N at 1.33 Å and 1 C at 1.39 Å (N–C–C 122 to 123°)", "C10": "3 H at 1.09 Å and 1 O at 1.43 Å", "O1": "1 H at 0.98 Å, 1 C at 1.43 Å and 1 Ni at 2.06 Å (C–O–Ni 121°)", "O2, O3, O4 and O5": "1 Cl at 1.44 to 1.47 Å", "N1": "1 C at 1.31 Å and 1 N at 1.35 Å (C–N–N 112°)", "N2": "1 C at 1.32 Å, 1 N at 1.35 Å (C–N–N 114°) and 1 Ni at 2.06 Å", "N3": "2 C at 1.33 and 1.34 Å (117° apart)", "N4": "2 C at 1.33 and 1.35 Å (118° apart) and 1 Ni at 2.09 Å", "H1, H2, H3, H4, H6, H7, H8, H9, H10, H11 and H12": "1 C at 1.08 to 1.09 Å", "H5": "1 O at 0.98 Å, facing 1 O at 1.69 Å (O–H···O 177°)", "S": "2 C at 1.71 and 1.73 Å (87° apart)", "Cl": "4 O (2 at 1.44, 1 at 1.45 and 1 at 1.47 Å)"}, "lowest_mixture_of_other_formulas": [{"formula": "NH4HCO3", "space_group": "Pccn", "share_of_atoms": 0.411, "formation_energy_eV_per_atom": -0.965, "structure_is_from": "the Materials Project"}, {"formula": "C", "share_of_atoms": 0.301}, {"formula": "NH4Cl", "space_group": "P-43m", "share_of_atoms": 0.164, "formation_energy_eV_per_atom": -0.706, "structure_is_from": "the Materials Project"}, {"formula": "C3H3O3N3", "space_group": "C2/c", "share_of_atoms": 0.055, "formation_energy_eV_per_atom": -0.711, "structure_is_from": "the Materials Project"}, {"formula": "NiS2", "space_group": "Pa-3", "share_of_atoms": 0.041, "formation_energy_eV_per_atom": -0.46, "structure_is_from": "the Materials Project"}, {"formula": "N2", "space_group": "P4_2/mnm", "share_of_atoms": 0.027, "formation_energy_eV_per_atom": -0.047, "structure_is_from": "the Materials Project"}], "energy_above_that_mixture_meV_per_atom": 486}, "structure": {"cell": {"a": 8.751, "b": 9.424, "c": 9.42, "alpha": 87.94, "beta": 89.49, "gamma": 73.51}, "sites": [["Ni", "1a", 0, 0, 0], ["C", "2i", 0.0238, 0.7482, 0.5361], ["C", "2i", 0.0314, 0.4633, 0.2851], ["C", "2i", 0.0687, 0.5708, 0.186], ["C", "2i", 0.1154, 0.5063, 0.6462], ["C", "2i", 0.119, 0.2329, 0.3906], ["C", "2i", 0.143, 0.6154, 0.555], ["C", "2i", 0.1734, 0.6952, 0.0031], ["C", "2i", 0.2348, 0.9645, 0.7469], ["C", "2i", 0.2464, 0.7558, 0.8861], ["C", "2i", 0.3046, 0.0808, 0.0701], ["C", "2i", 0.3619, 0.8867, 0.6648], ["C", "2i", 0.375, 0.6715, 0.8106], ["C", "2i", 0.4338, 0.7382, 0.6973], ["O", "2i", 0.1701, 0.0414, 0.1294], ["O", "2i", 0.2919, 0.8228, 0.3211], ["O", "2i", 0.4382, 0.1839, 0.6419], ["O", "2i", 0.4845, 0.595, 0.3717], ["O", "2i", 0.4883, 0.7192, 0.1488], ["N", "2i", 0.0075, 0.2881, 0.8246], ["N", "2i", 0.0533, 0.7822, 0.0722], ["N", "2i", 0.147, 0.3356, 0.3018], ["N", "2i", 0.177, 0.901, 0.8556], ["H", "2i", 0.042, 0.835, 0.4653], ["H", "2i", 0.1787, 0.0818, 0.7273], ["H", "2i", 0.2039, 0.4006, 0.6641], ["H", "2i", 0.2149, 0.1306, 0.4034], ["H", "2i", 0.2114, 0.9603, 0.1998], ["H", "2i", 0.2559, 0.5969, 0.5001], ["H", "2i", 0.2616, 0.1651, 0.9863], ["H", "2i", 0.3622, 0.1264, 0.1522], ["H", "2i", 0.3889, -0.0159, 0.0259], ["H", "2i", 0.404, 0.943, 0.5775], ["H", "2i", 0.4259, 0.5551, 0.8381], ["H", "2i", 0.4671, 0.3252, 0.3645], ["S", "2i", 0.2237, 0.515, 0.0657], ["Cl", "2i", 0.4587, 0.7374, 0.2996]], "relaxed_in": "r²SCAN+rVV10", "before_relaxation": {"source": "a measured one from the Crystallography Open Database", "space_group": "P-1", "cell": {"a": 8.785, "b": 9.485, "c": 9.678, "alpha": 87.25, "beta": 88.34, "gamma": 73.7}, "sites": [["Ni", "1a", 0, 0, 0], ["C", "2i", 0.0236, 0.7445, 0.5369], ["C", "2i", 0.0333, 0.4643, 0.2852], ["C", "2i", 0.0714, 0.5719, 0.1859], ["C", "2i", 0.1131, 0.5053, 0.6466], ["C", "2i", 0.1189, 0.236, 0.3904], ["C", "2i", 0.142, 0.613, 0.5556], ["C", "2i", 0.1741, 0.6956, 0.0036], ["C", "2i", 0.2373, 0.9639, 0.7494], ["C", "2i", 0.2471, 0.7562, 0.8859], ["C", "2i", 0.298, 0.093, 0.0653], ["C", "2i", 0.3626, 0.8867, 0.667], ["C", "2i", 0.3727, 0.6719, 0.8098], ["C", "2i", 0.4318, 0.7384, 0.6972], ["O", "2i", 0.1675, 0.0444, 0.1231], ["O", "2i", 0.2935, 0.8337, 0.3196], ["O", "2i", 0.4381, 0.1888, 0.6448], ["O", "2i", 0.4731, 0.602, 0.3644], ["O", "2i", 0.4866, 0.727, 0.1507], ["N", "2i", 0.0038, 0.2882, 0.822], ["N", "2i", 0.057, 0.7827, 0.0733], ["N", "2i", 0.1488, 0.3378, 0.3013], ["N", "2i", 0.1789, 0.9012, 0.8575], ["H", "2i", 0.04, 0.82, 0.4751], ["H", "2i", 0.1912, 0.0655, 0.728], ["H", "2i", 0.1909, 0.4138, 0.6617], ["H", "2i", 0.1993, 0.1459, 0.4046], ["H", "2i", 0.204, 0.9814, 0.1769], ["H", "2i", 0.2406, 0.5971, 0.5072], ["H", "2i", 0.2581, 0.174, 0.9973], ["H", "2i", 0.3512, 0.1268, 0.1394], ["H", "2i", 0.3735, 0.0113, 0.02], ["H", "2i", 0.4003, 0.9351, 0.5908], ["H", "2i", 0.4177, 0.5707, 0.8338], ["H", "2i", 0.4825, 0.3165, 0.3577], ["S", "2i", 0.223, 0.5166, 0.0646], ["Cl", "2i", 0.455, 0.7431, 0.2965]]}}, "measured": ["Measured at 100 K: a = 8.785 Å, b = 9.485 Å, c = 9.678 Å, α = 87.25°, β = 88.34° and γ = 73.70° (Klingele et al., Dalton transactions, 2012; COD 7017757). The relaxed volume is 3.7% smaller. In the measured cell, the relaxed fractional coordinates put every atom but H within 0.13 Å of its measured place, and every H within 0.29 Å. A measured place of H is often rough, above all where it was found with X-rays, which hardly see H and put it too near the atom that it is bonded to."], "notes_on_the_results": {"notes": ["DFT reaches this structure both by itself and after a learned potential has taken the relaxation's first steps. No distortion of lower symmetry was looked for, except any that an order of spins or orbitals brings, so the crystal may be unstable against one.", "The strongest bonds, judged by their lengths, form separate NiC₂₆O₂N₈H₂₄S₂ and ClO₄ groups, and the shortest contact between those is O–H at 1.69 Å. Between atoms other than H it is O–O at 2.68 Å.", "The formation energy is relative to ferromagnetic fcc Ni, graphite, O₂ molecules, N₂ molecules, H₂ molecules, orthorhombic S₈ and Cl₂ molecules.", "The magnetic order is undecided, since the lowest states are too close to rank with confidence. The spins lie 8.8 Å or more apart and hardly couple, so they would be paramagnetic at all but the lowest temperatures.", "The band gap is direct, at the zone-boundary point k = (0, 0.5, 0.5). Both edges of the gap belong to the majority spin. The valence bands are as high at the zone-boundary point k = (0.5, 0.5, 0), to within 0.01 eV. Here k is in the reciprocal axes of the conventional cell."]}, "run_times": {"relaxation_and_ground_state": ["The learned potential PET-OMat, first guess at the structure, which DFT may not use (73 atoms): 50 s on 4 vCPUs (AMD EPYC).", "r²SCAN+rVV10 single point, 19 runs: from 9 s (73 atoms, 12 k-points, spin-polarised, light settings) to 1.7 min (73 atoms, 64 k-points, spin-polarised) on 16 vCPUs, summing to 10 min.", "r²SCAN+rVV10 relaxation, 6 runs (spin-polarised): from 62 s (73 atoms, 3×3×3 k-mesh, 2 steps) to 3.8 min (73 atoms, 18 k-points, 16 steps) on 16 vCPUs (Intel Xeon), summing to 13 min.", "r²SCAN+rVV10 single point with band energies, 2 runs (73 atoms, 64 k-points, spin-polarised): 2.9 min (bands at 45 k-points) and 3.1 min (bands at 69 k-points) on 16 vCPUs (Intel Xeon).", "Together these used 8.0 vCPU-hours."]}}